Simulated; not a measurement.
{"formula": "Y8CS3", "space_group": "R-3m", "property": "plasma frequency and Fermi velocity", "method": {"name": "r²SCAN+rVV10", "program": "The DFT code and BoltzTraP2 26.3.1", "known_error": "In our tests on 28 metals, its plasma frequencies missed the measured ones by 13% in the median and were mostly too high, most of all in the magnets Fe and FeSn, at 1.7 and 2.6 times the measured."}, "notes": ["BoltzTraP2 interpolated the bands from 1313 irreducible k-points. The sums over the Fermi surface are at 300 K, without spin–orbit coupling. The plasma frequency is Drude's, unscreened. All electrons are taken to have one mean free path λ, which isn't calculated. Correlations that make electrons heavier are left out.", "These are the figures of the magnetic order that is given, and can change much with that order."], "caution": "Some of these results are doubtful; see the notes after them.", "structure": {"cell": {"a": 7.559, "c": 18.341}, "sites": [["Y", "6c", 0, 0, 0.2478], ["Y", "18h", 0.1529, 0.8471, 0.0814], ["C", "3a", 0, 0, 0], ["S", "9e", 0.5, 0, 0]], "relaxed_in": "r²SCAN+rVV10", "starting_structure": "a calculated one from the Alexandria database"}, "values": {"plasma_frequency_eV": 1.15, "rms_fermi_velocity_1e5_m_per_s": 2.35, "resistivity_times_mean_free_path_1e-16_ohm_m2": 95.7, "lowest_plasma_frequency_eV": 0.91, "highest_plasma_frequency_eV": 1.25, "resistivity_times_mean_free_path_along_best_axis_1e-16_ohm_m2": 83.0, "resistivity_times_mean_free_path_along_worst_axis_1e-16_ohm_m2": 138}, "ground_state": {"method": "r²SCAN+rVV10", "program": "dft", "energy_above_hull_meV_per_atom": 56, "magnetic_order": "antiferromagnetic"}, "notes_on_the_results": {"notes": ["The plasma frequency is 1.25 eV in the ab plane and 0.91 along c, with a root mean square of 1.15. On their own k-mesh, these sums have 0.23 states per eV and atom at the Fermi level.", "The resistivity times λ is 83.0 × 10⁻¹⁶ Ω m² in the ab plane and 138 along c, with a harmonic mean of 95.7.", "In this method it has few carriers, whose number rests on a slight overlap of the bands, so these figures are only rough.", "The remaining notes are on the crystal's structure and ground state.", "Only some starts reach its moments, and DFT often gives such a metal moments that the real one lacks, so this one's may not be real."]}, "run_times": {"this_property": ["r²SCAN+rVV10 single point with band energies, 10 runs (12 atoms, 7×7×7 k-mesh, spin-polarised): from 43 s (bands at 32 k-points) to 1.8 min (bands at 656 k-points) on 16 vCPUs, summing to 13 min.", "BoltzTraP2, band interpolation and Boltzmann transport, 5 runs (12 atoms, 10 bands): from 3 s (85 irreducible k-points) to 15 s (1,313 irreducible k-points) on 4 vCPUs (AMD EPYC), summing to 32 s.", "Together these used 3.5 vCPU-hours."]}}